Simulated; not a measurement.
{"formula": "CoRh2Se4", "space_group": "C2/m", "property": "effective masses", "method": {"name": "HSE06 without spin–orbit coupling or phonons, as the bare bands' conductivity masses, averaged over each edge's carriers at 300 K", "program": "dft"}, "notes": ["Holes at 300 K, from the DFT code's levels in HSE06, without spin–orbit coupling, which isn't set up here for magnets. The sums are on a k-mesh of 7,040 points, which is filled where there are carriers. HSE06's levels were found at 535 distinct points, and give a gap of 0.45 eV.", "HSE06 can open a false gap in a magnetic chalcogenide, pnictide or intermetallic compound of V, Cr, Fe, Co or Ni that is really a metal, or make a real gap far too wide: in one of our tests three times the measured one.", "The remaining notes are on the crystal's structure and ground state.", "A real form can lie above another if it is made at high pressure or temperature. DFT can also misrank two forms, as r²SCAN puts rutile above anatase, and hcp Co above bcc.", "A non-collinear magnetic order, of which none was calculated, may be lower.", "r²SCAN can give a metal moments that are too large, or that the real one lacks, and can choose the wrong order."], "caution": "Some of these results are doubtful; see the notes after them.", "structure": {"cell": {"a": 12.605, "b": 3.729, "c": 6.478, "beta": 121.22}, "sites": [["Co", "2a", 0, 0, 0], ["Rh", "4i", 0.2553, 0, 0.265], ["Se", "4i", 0.1293, 0, 0.4578], ["Se", "4i", 0.3688, 0, 0.0339]], "relaxed_in": "r²SCAN", "starting_structure": "a calculated one from the Materials Project"}, "values": {"electron_mass_mₑ": null, "hole_mass_mₑ": 0.52, "hole_mass_in_the_lightest_direction_mₑ": 0.32, "hole_mass_in_the_heaviest_direction_mₑ": 0.76, "hole_density_of_states_mass_mₑ": 0.56, "effective_density_of_valence_states_at_300_K_per_cm3": 1e+19}, "ground_state": {"method": "r²SCAN", "program": "dft", "energy_above_hull_meV_per_atom": 34, "magnetic_order": "antiferromagnetic"}, "notes_on_the_results": {"notes": ["The electrons' masses in HSE06 aren't settled, since a k-mesh that is fine enough for these valleys would pass the 2,500 k-points at which we stop.", "Over all their valleys, the conductivity mass is 0.32 mₑ at 7° from the normal to the bc plane, 0.75 at 7° from c and 0.76 along b, with a harmonic mean of 0.52. The density-of-states mass is 0.56 mₑ, and so the complexity factor is 1.1, which is that mass over the conductivity mass's harmonic mean in all three directions, both unrounded, to the power 3/2. Among the calculated states within 0.1 eV of the edge, the next band of its spin lies at least 0.99 eV lower at the same wavevector.", "The magnetic cell is twice as large as the crystal's primitive cell. That folds the bands, so the next band can be the same one, brought from another wavevector.", "In these bands the largest site moment is 2.45 μB, against r²SCAN's 2.19 μB. The masses are averaged over any magnetic domains, with the moments held in their order, which a real crystal may have lost at 300 K.", "The remaining notes are on the crystal's structure and ground state.", "The crystal lies 34 meV per atom above another structure of this formula, one from our own calculations in space group Fd-3m.", "The ground state's bands, in r²SCAN, touch or overlap only slightly, and that functional can close a real gap."], "on_the_method": {"known_error": "We have no test on magnets or on so narrow a gap, and in our tests on 15 crystals without moments and with gaps over 1 eV, HSE06's electron masses were typically 10% from the measured ones, while holes' are less sure."}}, "run_times": {"this_property": ["HSE06 single point with band energies, 331 runs (14 atoms, 4×4×4 k-mesh, spin-polarised): from 9.3 min (bands at 7 k-points) to 51 min (bands at 8 k-points) on 16 vCPUs, summing to 92 h.", "PBEsol+U single point, 2 runs (14 atoms, 12 k-points, spin-polarised): 8 to 11 s each on 4 vCPUs (AMD EPYC).", "PBEsol+U search for the lowest filling of the orbitals (14 atoms, 12 k-points, spin-polarised, light settings): 22 s on 4 vCPUs (AMD EPYC).", "Together these used 1470 vCPU-hours."]}}